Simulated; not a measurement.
{"formula": "SrRh2Zn9", "space_group": "I4_1/amd", "property": "electric field gradients and quadrupole couplings", "method": {"name": "r²SCAN", "program": "dft", "known_error": "In our tests on 74 crystals, 83 quadrupole couplings of various elements lay typically 10% from the measured ones, and within 25% four times in five, though small ones can be far off."}, "notes": ["The gradients are for atoms at rest. Vzz is the tensor's principal value of largest size. A coupling is the size of eQVzz/h, for the isotope's tabulated quadrupole moment Q (Stone, IAEA, INDC(NDS)-0833, 2021). A site's number counts its element's sites in the structure's order."], "caution": "Some of these results are doubtful; see the notes after them.", "values": {"sites": {"Sr": {"Vzz_1e21_V_per_m2": 0.47, "asymmetry": 0.0, "isotope": "87Sr", "quadrupole_coupling_size_MHz": 3.47, "highest_NQR_line_MHz": 0.578}, "Rh": {"Vzz_1e21_V_per_m2": 4.96, "asymmetry": 0.79}, "Zn1": {"Vzz_1e21_V_per_m2": 4.58, "asymmetry": 0.0, "Vzz_axis": "along c", "isotope": "67Zn", "quadrupole_coupling_size_MHz": 13.5, "highest_NQR_line_MHz": 4.05}, "Zn2": {"Vzz_1e21_V_per_m2": -4.75, "asymmetry": 0.84, "Vzz_axis": "towards a neighbouring Zn", "isotope": "67Zn", "quadrupole_coupling_size_MHz": 14.0, "highest_NQR_line_MHz": 3.81}}}, "structure": {"origin_choice": 2, "cell": {"a": 10.518, "c": 6.941}, "sites": [["Sr", "4a", 0, 0.75, 0.125], ["Rh", "8d", 0, 0, 0.5], ["Zn", "4b", 0, 0.25, 0.375], ["Zn", "32i", 0.1231, 0.0419, 0.1876]], "relaxed_in": "r²SCAN", "starting_structure": "a calculated one from the Alexandria database"}, "ground_state": {"method": "r²SCAN", "program": "dft", "energy_above_hull_meV_per_atom": 5, "magnetic_order": "none"}, "notes_on_the_results": {"notes": ["At Sr and Rh, a coarser mesh of k-points may change the gradient by up to a quarter, or by 0.04 × 10²¹ V/m² where it is small.", "Where the asymmetry is near 1, Vzz's sign and axis say little."]}, "run_times": {"this_property": ["r²SCAN single point with electric field gradients, 2 runs (24 atoms): 33 s (256 k-points) and 63 s (500 k-points) on 16 vCPUs (Intel Xeon)."]}}